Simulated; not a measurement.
{"formula": "HgSe", "space_group": "Fm-3m", "property": "vacancy", "of": {"defect": "Se vacancy", "charge": 0}, "method": {"name": "r²SCAN supercell, relaxed in a fixed cell", "program": "dft", "known_error": "In 25 pure metals the vacancy's energy was 0.3 eV from the measured one on average and up to 1.1 eV off; no alloy or metallic compound was checked, and of magnetic compounds only two oxides, whose O vacancies were 0.3 and 0.9 eV too high."}, "notes": ["It is in a supercell of 54 atoms that repeats every 12.2 Å.", "Its cell was run without spin, so no moment was looked for.", "In the compound the chemical potential of Se is at most its element's, and wherever it is lower, the vacancy costs less by as much.", "The values leave out spin–orbit coupling.", "The remaining notes are on the crystal's structure and ground state.", "A real form can lie above another if it is made at high pressure or temperature. DFT can also misrank two forms, as r²SCAN puts rutile above anatase, and hcp Co above bcc."], "caution": "Some of these results are doubtful; see the notes after them.", "values": {"formation_energy_with_its_atom_put_in_its_element_eV": 0.3, "the_same_with_no_atom_moved_eV": 0.6, "element_as": "trigonal Se (space group P3_121)", "change_of_net_moment_muB": null}, "structure": {"cell": {"a": 5.738}, "sites": [["Hg", "4a", 0, 0, 0], ["Se", "4b", 0.5, 0.5, 0.5]], "relaxed_in": "r²SCAN", "starting_structure": "a calculated one from the Materials Project"}, "ground_state": {"method": "r²SCAN", "program": "dft", "energy_above_hull_meV_per_atom": 144, "magnetic_order": "none"}, "notes_on_the_results": {"notes": ["Another defect let the crystal relax to a form that is 8 meV per atom lower, so the crystal may be unstable, though in a metal so small a gain may come from the sampling of k-points.", "Relaxing moves the nearest atoms: 6 Hg by 0.11 Å outwards.", "A learned potential (PET-OMat) finds the crystal itself ready to distort, which may be its own error, so DFT started from the undistorted crystal. Other minima weren't looked for, and one may be lower.", "The remaining notes are on the crystal's structure and ground state.", "The crystal lies 144 meV per atom above another structure of this formula, one from the Materials Project in space group P3_221.", "Another structure of this formula, a measured one (COD 9000047) in space group F-43m, lies 139 meV per atom below the crystal."]}, "run_times": {"this_property": ["The learned potential PET-OMat, relaxations of a supercell with a vacancy (53 atoms, 1 defect position): 37 s on 16 vCPUs (AMD EPYC).", "r²SCAN relaxation in a fixed cell, 2 runs (16 k-points, 4 steps): 21 s (53 atoms) and 50 s (54 atoms) on 16 vCPUs.", "r²SCAN single point, 3 runs: from 3 s (2 atoms, 432 k-points) to 43 s (53 atoms, 16 k-points) on 4 vCPUs, summing to 52 s.", "r²SCAN single point (53 atoms, 5×5×5 k-mesh): 44 s on 16 vCPUs (AMD EPYC).", "Together these used 44 vCPU-minutes.", "Its runs, timed or not, include those on the perfect crystal, but not any shared ones behind its element's energy."]}}